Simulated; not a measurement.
{"formula": "CsScSe4", "space_group": "P4/nbm", "property": "refractive index and optical absorption", "method": {"name": "r²SCAN+rVV10 by independent particles, moved to HSE06's gap, without excitons, local fields, phonons or spin–orbit coupling", "program": "dft", "known_error": "In our tests on 54 crystals with direct gaps over 1.2 eV, it missed the refractive index measured below the gap by 3% on average, while Abbe numbers were about a quarter too high, and absorption near the edge was often only half the measured."}, "notes": ["Local fields, which are strong in a molecule or a molecular ion, would lower the index most along its bonds, and can halve the birefringence."], "caution": "Some of these results are doubtful; see the notes after them.", "values": {"refractive_index_at_long_wavelengths": 2.75, "electronic_permittivity": 7.58, "refractive_index_at_589_nm": 3.21, "refractive_index_at_589_nm_by_polarisation": {"across c": 3.5, "along c": 2.5}, "birefringence_at_long_wavelengths": 0.623, "birefringence_at_589_nm": 1.0, "abbe_number": null, "onset_of_direct_absorption_at_1_per_μm_eV": 2.26, "onset_above_band_gap_eV": 1.33, "onset_of_direct_absorption_at_10_per_μm_eV": 2.38, "direct_absorption_at_589_nm_per_μm": 0.023, "efficiency_of_an_ideal_solar_cell_0.5_μm_thick_by_direct_absorption_percent": 5.5}, "structure": {"origin_choice": 2, "cell": {"a": 6.09, "c": 8.794}, "sites": [["Cs", "2a", 0.25, 0.25, 0], ["Sc", "2b", 0.25, 0.25, 0.5], ["Se", "8m", 0.1105, 0.8895, 0.3177]], "relaxed_in": "r²SCAN+rVV10", "starting_structure": "a guess, made by putting other elements into a structure that a learned potential had relaxed, and scaling its cell"}, "ground_state": {"method": "r²SCAN+rVV10", "program": "dft", "energy_above_hull_meV_per_atom": 34, "magnetic_order": "none"}, "notes_on_the_results": {"notes": ["Every transition is moved up by 0.52 eV, which makes the least direct gap 1.49 eV, as in HSE06. The band gap in HSE06 is 0.93 eV, and without phonons nothing is absorbed between the two.", "The transition across r²SCAN+rVV10's least direct gap, at Γ, is forbidden or nearly so: its Kane energy 2|p|²/m is under 0.01 eV. The first transition at that point whose mean Kane energy is 1 eV or more lies 0.92 eV higher.", "Direct absorption that is under 1 per μm, but can still matter in a thick piece, begins at the least direct gap of 1.49 eV.", "Some polarisation reaches 1 per μm at 2.25 eV, and at 2.42 eV all of them do, a spread of 0.17 eV. By axis, it is first reached at 2.25 eV across c and 2.42 eV along c.", "Up to 8 eV, the mean ε₂, smoothed by 0.1 eV, has peaks of 5.5 at 3.1 eV, 12 at 4.1 eV and 11 at 4.7 eV.", "Light of 589 nm lies above the direct gap, so the index there is the real part of a complex one, which we haven't tested and which can change fast with the wavelength. The mean index rises by 0.3278 from 656 to 486 nm, for an Abbe number of 6.7, which doesn't count, since the crystal absorbs at or near those wavelengths.", "Sunlight (AM1.5G) offers 51.8 mA/cm² above the band gap of 0.93 eV, of which a film 500 nm thick on a mirror, with no reflection at its front, absorbs 10.0 by direct transitions. With only the radiative loss of a perfect absorber with that gap, a film's efficiency would be 5.5%. With so indirect a gap a real film also absorbs with a phonon's help, as silicon does, and could be far more efficient.", "The onsets share the error of HSE06's gap. In our tests on 27 semiconductors to which it gave under 1 eV, HSE06 missed the measured gap by 0.2 eV on average.", "The remaining notes are on the crystal's structure and ground state.", "In r²SCAN+rVV10, a gap as narrow as this crystal's is often half the real one, or less."]}, "run_times": {"this_property": ["HSE06 single point with band energies (12 atoms, 75 k-points, bands at 7 k-points): 34 s on 16 vCPUs (Intel Xeon).", "r²SCAN+rVV10 single point with independent-particle optics (12 atoms, 96 k-points, 48-point k-mesh for the optics, 153 bands, k·p interpolation between the k-points): 85 s on 4 vCPUs (Intel Xeon).", "r²SCAN+rVV10 single point with independent-particle optics (12 atoms, 96 k-points, 1 k-point for the optics, 29 empty bands): 39 s on 4 vCPUs (Intel Xeon).", "Together these used 17 vCPU-minutes."]}}